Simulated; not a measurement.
{"material": "I4/m Hf₅Te₄(110) on Fm-3m Ir(100)", "family": "joints between two conductors", "design": {"substrate": "Ir", "film": "Hf5Te4", "fit": 1}, "method": "One abrupt interface between two stoichiometric slabs in vacuum, at 0 K, with the film strained to the substrate. Indices are on the axes of each space group's standard setting. Each crystal was relaxed beforehand in r²SCAN+rVV10 in VASP. The learned potential PET-MAD ranked its faces and endings, and with D3 chose the arrangement, and but for magnetic metals and some other magnets set the film's thinning and inner displacements and each slab's far face, which DFT holds as they are. r²SCAN+rVV10 in our DFT code (PAW, 480 eV, dipole correction) relaxed up to 6 Å on each side of the interface, and the same atoms of each slab alone, for up to three pairs of endings. The values are those of the pair with the highest work of separation less the cost of its two cuts, which is the potential's less what the bare slabs gain in DFT.", "check_against_measurements": {"summary": "The works were compared with published values for 30 pairs. The 6 pairs of solid elements, whose values rest on estimated surface energies, were 0.27 J/m² off (root mean square), but the 24 of a metal on a carbide, nitride or boride, mostly measured as liquid drops and then raised by 28% (the median by which the solid metals' calculated surface energies exceed their liquids' measured surface tensions), were 1.3 J/m² too high on average, and their differences hardly beat predicting none (1.15 against 1.26 J/m²). The work functions of 41 faces, nearly all of elements, were 0.31 eV off, and 0.11 eV too low on average. Works between other compounds, and the distance, are unchecked. About a fifth of the library was added after this comparison: most of its magnets, ordered alloys and semimetals, every crystal of over 24 atoms, and those with Pr, Nd or a noble gas.", "properties": {"work of separation": {"bar": "missed, with an error in a change of 1.18 J/m², against a bar of 0.45 and 1.44 for predicting no change", "least_change_taken_as_resolved": "1.45 J/m²"}, "contact potential": {"bar": "missed, with an error in a change of 0.41 eV, against a bar of 0.30 and 0.82 for predicting no change", "least_change_taken_as_resolved": "0.45 eV"}}}, "warnings": ["Nothing tests how far the two crystals would react in time, or whether this interface could be grown. Other faces, endings or oxygen contents can give very different values."], "substrate": {"formula": "Ir", "space_group": "Fm-3m", "lattice_lengths_A": [3.833, 3.833, 3.833], "face": "(100)", "cells_in_the_ending": 1, "outer_planes_before_relaxing": "Ir, Ir at 1.9 Å", "bare_work_function_eV": 5.69}, "film": {"formula": "Hf5Te4", "space_group": "I4/m", "lattice_lengths_A": [10.664, 10.664, 3.773], "face": "(110)", "cells_in_the_ending": 1, "outer_planes_before_relaxing": "HfTe, Te at 0.8 Å, Hf at 2.1 Å, Hf at 2.5 Å", "on_the_relaxed_bare_face": "each element's outermost atom lies at a depth of 0.0 Å for Te and 0.4 Å for Hf", "note": "The lattice lengths are the unstrained crystal's, and the bare levels the strained film's.", "bare_work_function_eV": 3.55}, "fit": "2 cells of Hf₅Te₄(110) on 8 of Ir(100), with [001] along [001], in 58.8 Å² and 92 atoms; the film is strained by +1.7% and +1.6% in the plane and −1.0% along its normal", "values": {"work_of_separation_J_per_m2": 3.03, "shortest_distance_across_A": 2.56, "contact_potential_eV": -2.14}, "standard_errors": {}, "definitions": {"work_of_separation_J_per_m2": "The energy to part the interface into two relaxed slabs, with the film still strained.", "shortest_distance_across_A": "The shortest distance between an atom of the substrate and one of the film.", "contact_potential_eV": "The film's work function less the substrate's, on the bare faces that join."}, "search": ["the learned potential PET-MAD, with D3's dispersion, relaxed 32 placings, and has a work of separation of 2.90 J/m² for this one", "Hf₅Te₄ ends, before relaxing and in one cell of its face, in HfTe, Te at 0.8 Å, Hf at 2.1 Å, Hf at 2.5 Å"], "other_endings": [], "bonding": "shortest distance across 2.56 Å (Hf–Ir, the film's atom first); contacts within 1.17 times their covalent radii and 0.7 Å of both atoms' shortest: Hf–Ir 11.9 per nm² at 2.56–3.04 Å, Te–Ir 10.2 per nm² at 2.60–3.09 Å", "structure": {"cell_A": [[2.71, 2.71, 0.0], [-10.84, 10.84, 0.0], [0.0, 0.0, 40.32]], "symbols": "Ir Ir Ir Ir Ir Ir Ir Ir Ir Ir Ir Ir Ir Ir Ir Ir Ir Ir Ir Ir Ir Ir Ir Ir Ir Ir Ir Ir Ir Ir Ir Ir Ir Ir Ir Ir Ir Ir Ir Ir Ir Ir Ir Ir Ir Ir Ir Ir Ir Ir Ir Ir Ir Ir Ir Ir Te Hf Te Hf Hf Hf Te Hf Te Te Hf Te Hf Hf Hf Te Hf Te Te Hf Te Hf Hf Hf Te Hf Te Te Hf Te Hf Hf Hf Te Hf Te", "substrate_atoms": 56, "positions_from_the_learned_potential_A": [[-5.41, 10.83, 7.1], [-6.77, 9.48, 8.93], [-5.42, 10.84, 10.86], [-6.78, 9.49, 12.79], [-8.14, 8.14, 14.69], [-6.74, 9.45, 16.6], [-8.13, 8.13, 18.45], [-8.12, 10.83, 7.1], [-6.77, 12.19, 8.93], [-8.13, 10.84, 10.86], [-6.78, 12.2, 12.79], [-8.13, 10.84, 14.71], [-6.79, 12.21, 16.6], [-8.12, 10.83, 18.38], [-2.7, 8.12, 7.1], [-4.06, 6.77, 8.93], [-2.71, 8.13, 10.86], [-4.07, 6.78, 12.79], [-5.41, 5.41, 14.7], [-4.06, 6.77, 16.62], [-5.44, 5.45, 18.41], [-5.41, 8.12, 7.1], [-4.06, 9.48, 8.93], [-5.42, 8.13, 10.86], [-4.07, 9.49, 12.79], [-5.41, 8.12, 14.69], [-6.8, 6.8, 16.61], [-5.41, 8.12, 18.51], [0.01, 5.41, 7.1], [-1.35, 4.06, 8.93], [0.0, 5.42, 10.86], [-1.36, 4.07, 12.79], [-2.71, 2.71, 14.74], [-1.37, 4.08, 16.69], [-2.72, 2.72, 18.51], [-2.7, 5.41, 7.1], [-1.35, 6.77, 8.93], [-2.71, 5.42, 10.86], [-1.36, 6.78, 12.79], [-2.71, 5.42, 14.71], [-4.06, 4.06, 16.63], [-2.79, 5.5, 18.65], [-8.12, 13.54, 7.1], [-9.48, 12.19, 8.93], [-8.13, 13.55, 10.86], [1.36, 1.36, 12.79], [-0.01, 0.01, 14.7], [1.34, 1.37, 16.62], [-10.82, 10.82, 18.58], [0.01, 2.7, 7.1], [1.36, 4.06, 8.93], [0.0, 2.71, 10.86], [-1.36, 1.36, 12.79], [-0.01, 2.72, 14.74], [-1.34, 1.34, 16.68], [0.04, 2.67, 18.54], [-2.97, 8.37, 33.22], [-6.88, 12.28, 32.76], [-6.71, 9.41, 32.48], [-4.89, 7.58, 31.15], [-8.56, 11.25, 30.62], [-5.46, 10.86, 30.25], [-3.6, 9.0, 28.96], [-3.45, 6.15, 28.3], [-7.31, 10.0, 28.16], [-4.4, 7.11, 25.73], [-8.26, 10.96, 25.59], [-5.39, 10.8, 24.99], [-3.52, 8.94, 23.54], [-7.24, 12.65, 23.23], [-6.75, 9.45, 22.84], [-4.94, 7.64, 21.27], [-1.9, 7.32, 20.68], [-5.99, 11.41, 20.89], [1.1, 1.59, 33.22], [-2.81, 5.51, 32.76], [0.06, 5.34, 32.48], [1.89, 3.51, 31.15], [-1.78, 7.19, 30.62], [-1.39, 4.09, 30.25], [0.46, 2.22, 28.96], [-7.52, 12.92, 28.3], [-0.53, 5.94, 28.16], [2.37, 3.04, 25.73], [-1.48, 6.89, 25.59], [-1.34, 4.04, 25.03], [0.52, 2.18, 23.74], [-3.14, 5.85, 23.2], [-0.07, 5.48, 22.87], [1.77, 3.64, 21.63], [-9.08, 11.78, 20.56], [-1.64, 4.35, 20.75]], "relaxed_positions_A": [[-5.41, 10.83, 7.1], [-6.77, 9.48, 8.93], [-5.42, 10.84, 10.86], [-6.78, 9.49, 12.79], [-8.14, 8.14, 14.69], [-6.74, 9.45, 16.6], [-8.13, 8.13, 18.46], [-8.12, 10.83, 7.1], [-6.77, 12.19, 8.93], [-8.13, 10.84, 10.86], [-6.78, 12.2, 12.79], [-8.13, 10.84, 14.71], [-6.78, 12.2, 16.62], [-8.12, 10.83, 18.4], [-2.7, 8.12, 7.1], [-4.06, 6.77, 8.93], [-2.71, 8.13, 10.86], [-4.07, 6.78, 12.79], [-5.42, 5.42, 14.7], [-4.07, 6.78, 16.63], [-5.43, 5.43, 18.42], [-5.41, 8.12, 7.1], [-4.06, 9.48, 8.93], [-5.42, 8.13, 10.86], [-4.07, 9.49, 12.79], [-5.41, 8.12, 14.69], [-6.8, 6.8, 16.63], [-5.42, 8.13, 18.51], [0.01, 5.41, 7.1], [-1.35, 4.06, 8.93], [0.0, 5.42, 10.86], [-1.36, 4.07, 12.79], [-2.71, 2.71, 14.72], [-1.36, 4.07, 16.66], [-2.71, 2.71, 18.49], [-2.7, 5.41, 7.1], [-1.35, 6.77, 8.93], [-2.71, 5.42, 10.86], [-1.36, 6.78, 12.79], [-2.71, 5.42, 14.71], [-4.07, 4.07, 16.62], [-2.77, 5.48, 18.64], [-8.12, 13.54, 7.1], [-9.48, 12.19, 8.93], [-8.13, 13.55, 10.86], [1.36, 1.36, 12.79], [-0.0, 0.0, 14.7], [1.35, 1.36, 16.61], [-10.83, 10.83, 18.53], [0.01, 2.7, 7.1], [1.36, 4.06, 8.93], [0.0, 2.71, 10.86], [-1.36, 1.36, 12.79], [-0.01, 2.72, 14.73], [-1.35, 1.35, 16.67], [0.03, 2.68, 18.54], [-2.94, 8.35, 33.28], [-6.85, 12.26, 32.82], [-6.69, 9.38, 32.54], [-4.86, 7.55, 31.21], [-8.53, 11.23, 30.68], [-5.43, 10.84, 30.31], [-3.58, 8.97, 29.02], [-3.42, 6.13, 28.36], [-7.28, 9.98, 28.22], [-4.38, 7.08, 25.79], [-8.23, 10.94, 25.65], [-5.36, 10.78, 25.02], [-3.5, 8.91, 23.56], [-7.22, 12.64, 23.28], [-6.71, 9.41, 22.87], [-4.91, 7.61, 21.28], [-1.85, 7.27, 20.66], [-6.04, 11.46, 20.9], [1.13, 1.57, 33.28], [-2.78, 5.48, 32.82], [0.09, 5.32, 32.54], [1.92, 3.49, 31.21], [-1.75, 7.16, 30.68], [-1.36, 4.06, 30.31], [0.49, 2.2, 29.02], [-7.49, 12.9, 28.36], [-0.5, 5.91, 28.22], [2.4, 3.02, 25.79], [-1.45, 6.87, 25.65], [-1.33, 4.03, 25.04], [0.54, 2.16, 23.81], [-3.13, 5.83, 23.21], [-0.09, 5.5, 22.88], [1.76, 3.66, 21.74], [-9.17, 11.87, 20.5], [-1.56, 4.27, 20.66]], "largest_force_eV_per_A": 0.046}, "run_times": ["structure search with the learned potential PET-MAD and D3 (92 atoms): 183 s on 16 vCPUs (AMD EPYC).", "r²SCAN+rVV10 relaxation of a slab in our DFT code, 3 runs (36 to 92 atoms): 89 to 451 s each on 16 vCPUs (AMD EPYC).", "r²SCAN+rVV10 single point of a slab in our DFT code, 3 runs (36 to 92 atoms): 52 to 353 s each on 16 vCPUs (AMD EPYC, Intel Xeon)."]}